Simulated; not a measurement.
{"material": "amorphous Y₂O₃", "defect": "Al in place of Y", "method": "These results are calculated by density functional theory, in the hybrid HSE06 unless a key names another functional. The film is modelled by 6 periodic cells, with no surface, which were chosen from 12 for a low energy and a wide gap. First the learned potential PET-MAD-S 1.6 quenched them from the melt at about 600 K/ps, with springs to keep hot anions from pairing. r²SCAN then aged each by keeping whichever of over 100 local disturbances lowered it, and r²SCAN+rVV10 relaxed it to zero stress. Plain r²SCAN then relaxed its atoms once more. Each site is a random Y atom of a cell. The film only relaxes about the defect, and isn't melted or annealed with it, so an impurity that was there during growth may be bonded otherwise. Our plane-wave PAW DFT code relaxed each charge at fixed volume and spin, first in r²SCAN (500 eV) from distorted starts and from the neighbouring charges' structures, and then in HSE06 (450 eV) from the best of those, at the k-point (¼, ¼, ¼), with Γ too for the band edges. Spin–orbit coupling and zero-point motion are left out. Charged cells have Kumagai and Oba's correction, and vertical levels that of Gake et al., both in our own code, with the film's dielectric constants from perturbation theory in r²SCAN, at Γ in one to three of its cells.", "known_error": "In our tests, mostly on vacancies, H and main-group guests in oxides and nitrides, a site's thermodynamic level in HSE06 moved by 0.05 eV in VASP at the same structures (root mean square), by 0.2 in a cell four times as large, and by 0.2 with 60% more starts, which moved a mean of six sites by 0.1. Most hardly moved, and a few by 1 eV or more. Those starts moved HSE06's vertical levels by 0.4 eV, and formation energies in both HSE06 and r²SCAN by 0.2, apart from two sites in Si₃N₄. Where we compared them, HSE06's gaps of such cells lay from about 1.5 eV under measured ones (SiO₂ and AlN) to about 1 over (Nb₂O₅), so whether a level near an edge is in a real film's gap isn't settled.", "check_against_measurements": "In HSE06, eleven vertical levels in amorphous oxides were 0.9 eV from measured absorption, photoemission and detrapping energies (root mean square), which misses our bar of 0.6, though an absorption also has the attraction that these leave out. The error in a change was 1.2 eV, against 2.1 for predicting none. HSE06's thermodynamic levels in two silicate glasses failed against redox potentials in melts: under 80% of pairs were in order, and changes were worse than predicting none. A melt compensates each charge and these cells don't, and the errors follow the defect's charge, by about 1 eV for each unit.", "definitions": "A level is the Fermi level at which two relaxed charges are equal in energy, whatever barrier lies between them. A vertical level keeps the atoms of its first charge, and has no attraction between electron and hole. Each method's edges are its own highest filled and lowest empty levels of the same cell with nothing added. They can be tail states, and they and the film's own traps can lie on the miscoordinated atoms that a fast quench leaves. U is the level at which a charge gains an electron less that at which it loses one. It is given only at sites where every carrier is on or beside the defect, and the spin on the Al changes in both steps with no bond between anions made or broken, so its mean needn't be the difference of the mean levels. A carrier counts as spread if under about half of it lies in a sphere of 15 atoms' volume. So small a cell can't hold a shallow, hydrogen-like state. A state with no unpaired electron is spin-restricted. Each method has its own state of each charge, which is the lowest that it found, except that one with a spread carrier has to be 0.7 eV lower to count, and one with a carrier trapped elsewhere 0.5 eV. Charges that weren't tried can be lower, as the film itself can trap further carriers. A bond is any contact within 0.45 Å of the covalent radii's sum that no third atom bridges at over 80°. Formation energies have the Fermi level at the method's own valence edge, and exchange atoms with fcc Al and hcp Y. They leave out what the glass itself gained, where undoing the defect shows a gain. If the Al held all the change, its formal valence would be the charge plus 3. An atom's spin or share is that in its Voronoi cell.", "charges_tried": ["+1", "0", "−1"], "site": "3 of 6", "place_angstrom": [5.28, 1.55, 9.31], "bonds_of_the_Y_that_was_there_in_r2scan": "O at 2.27, O at 2.29, O at 2.31, O at 2.31, O at 2.31, O at 2.39 Å", "the_host_cells_atoms_by_number_of_bonds_in_r2scan": {"O": {"3": 8, "4": 50, "5": 5}, "Y": {"5": 8, "6": 29, "7": 5}}, "structure_before_relaxing_made_from_the_r2scan_host": {"lattice_angstrom": [[11.461, 0.265, 0.094], [0.265, 11.883, 0.125], [0.094, 0.125, 11.383]], "positions_angstrom": {"O1": [6.71, 1.31, 3.44], "O2": [4.58, 6.41, 10.09], "O3": [4.72, 5.18, 1.33], "O4": [3.62, 2.58, 8.12], "O5": [1.41, 2.02, 0.9], "O6": [9.84, 6.15, 3.15], "O7": [6.94, 0.76, 10.71], "O8": [3.59, 11.79, 5.67], "O9": [6.37, 10.37, 5.08], "O10": [2.15, 11.18, 8.25], "O11": [0.48, 10.54, 5.51], "O12": [2.15, 4.86, 11.24], "O13": [4.15, 1.92, 2.2], "O14": [1.6, 4.61, 2.91], "O15": [4.21, 11.12, 2.87], "O16": [2.88, 2.6, 5.21], "O17": [5.67, 2.54, 5.7], "O18": [8.7, 9.06, 3.64], "O19": [7.42, 6.36, 9.62], "O20": [11.04, 9.71, 8.73], "O21": [11.28, 8.02, 6.42], "O22": [7.31, 3.06, 0.83], "O23": [10.63, 5.05, 0.71], "O24": [3.86, 7.91, 2.62], "O25": [1.41, 9.98, 10.68], "O26": [9.98, 2.4, 0.68], "O27": [8.78, 3.75, 6.61], "O28": [8.49, 0.6, 5.7], "O29": [8.32, 6.71, 6.5], "O30": [1.1, 4.23, 8.65], "O31": [-0.27, 1.74, 9.38], "O32": [0.36, 8.18, 3.08], "O33": [2.91, 9.12, 5.62], "O34": [4.68, 5.31, 4.42], "O35": [1.42, 7.47, 0.61], "O36": [7.16, 11.08, 1.8], "O37": [1.02, 0.93, 3.74], "O38": [6.87, 3.22, 9.31], "O39": [7.2, 8.75, 0.53], "O40": [5.21, 5.1, 7.82], "O41": [10.17, 2.69, 3.69], "O42": [10.24, 11.42, 3.48], "O43": [10.7, 6.84, 9.01], "O44": [4.76, 9.11, 8.6], "O45": [5.89, 11.78, 7.91], "O46": [9.0, 0.25, 9.08], "O47": [8.81, 9.64, 6.3], "O48": [10.35, 11.24, 0.39], "O49": [10.15, 7.96, 0.41], "O50": [6.57, 7.58, 3.22], "O51": [7.8, 4.4, 3.88], "O52": [0.31, 1.78, 6.39], "O53": [4.58, 9.03, 11.45], "O54": [4.51, 3.21, 10.85], "O55": [9.44, 4.22, 9.52], "O56": [1.48, 11.01, 1.97], "O57": [2.05, 7.65, 8.48], "O58": [11.37, 4.82, 5.98], "O59": [4.24, 12.1, 10.81], "O60": [2.87, 5.96, 6.44], "O61": [7.75, 5.72, 1.06], "O62": [5.25, 7.91, 6.1], "O63": [7.92, 9.5, 9.15], "Y64": [11.04, 1.03, 2.0], "Y65": [9.46, 8.31, 7.87], "Y66": [5.46, 9.4, 2.04], "Y67": [8.03, 11.24, 3.84], "Y68": [7.23, 8.31, 5.23], "Y69": [8.01, 11.31, 7.62], "Y70": [7.66, 2.53, 5.04], "Y71": [4.81, 10.2, 6.58], "Y72": [10.77, 3.45, 7.81], "Y73": [10.59, 9.27, 4.7], "Y74": [9.08, 3.98, 2.0], "Y75": [9.42, 5.37, 5.15], "Y76": [1.3, 9.39, 7.14], "Y77": [3.5, 6.97, 0.63], "Y78": [10.61, 0.78, 5.13], "Y79": [6.14, 5.49, 2.93], "Y80": [0.55, 7.94, 10.06], "Y81": [7.42, 4.87, 7.98], "Y82": [0.34, 3.37, 10.84], "Y83": [11.73, 9.68, 1.36], "Y84": [3.05, 3.69, 1.46], "Y85": [4.22, 4.07, 6.13], "Y86": [2.85, 0.4, 1.17], "Y87": [11.43, 11.69, 9.73], "Y88": [4.18, 7.09, 7.9], "Y89": [8.35, 10.78, 11.15], "Y90": [3.31, 4.37, 9.44], "Y91": [0.86, 6.01, 7.26], "Y92": [8.53, 7.68, 1.98], "Y93": [6.23, 4.71, 11.03], "Y94": [2.33, 1.22, 7.0], "Y95": [0.31, 6.13, 2.0], "Y96": [6.3, 8.26, 10.08], "Y97": [3.45, 10.3, 9.93], "Y98": [6.14, 1.29, 1.32], "Y99": [0.92, 3.1, 4.39], "Y100": [3.65, 7.23, 4.65], "Y101": [4.55, 1.22, 4.29], "Y102": [9.39, 6.13, 10.63], "Y103": [8.68, 2.21, 10.31], "Y104": [2.3, 10.75, 4.1], "Al105": [5.28, 1.55, 9.31]}}, "gap_in_hse06_ev": 5.29, "gap_in_r2scan_ev": 4.3, "levels": [{"charges": "+1/0", "above_valence_edge_in_hse06_ev": 1.48, "below_conduction_edge_in_hse06_ev": 3.81, "above_valence_edge_in_r2scan_ev": 0.83, "notes_on_hse06": ["Here a carrier lies mainly on the film's atoms beyond the defect's first neighbours at charge +1, in a trap that the film has anyway or that the defect made."]}, {"charges": "0/−1", "above_valence_edge_in_hse06_ev": 4.94, "below_conduction_edge_in_hse06_ev": 0.35, "above_valence_edge_in_r2scan_ev": 4.08, "notes_on_hse06": ["Here a carrier lies mainly on the film's atoms beyond the defect's first neighbours at charge −1, in a trap that the film has anyway or that the defect made."]}], "states_in_hse06": [{"charge": "+1", "unpaired_electrons": 1, "carriers": "some trapped elsewhere in the film", "lowest_of_the_charges_tried_at_fermi_levels": "below 1.48 eV", "formation_energy_in_r2scan_ev": 1.03, "correction_included_in_hse06_ev": -0.1, "bonds_of_the_added_Al": "O at 1.79, O at 1.79, O at 1.81, O at 1.86 Å", "atoms_with_most_spin": [{"atom": "O37", "spin": 0.58, "from_the_added_atom_angstrom": 7.0, "bonds": "Y at 2.33, Y at 2.38, Y at 2.40, Y at 2.54 Å"}, {"atom": "O56", "spin": 0.38, "from_the_added_atom_angstrom": 6.0, "bonds": "Y at 2.17, Y at 2.19, Y at 2.34, Y at 2.38 Å"}], "other_minima": [{"uncorrected_energy_over_this_in_hse06_ev": 0.34, "unpaired_electrons": 1}, {"uncorrected_energy_over_this_in_hse06_ev": 0.88, "unpaired_electrons": 1, "carriers": "on or beside the defect"}, {"uncorrected_energy_over_this_in_hse06_ev": 1.1, "unpaired_electrons": 1, "carriers": "on or beside the defect"}, {"uncorrected_energy_over_this_in_hse06_ev": 1.38, "unpaired_electrons": 1}], "unpaired_electrons_tried_in_either_method": [1], "starts": {"HSE06": 6, "r²SCAN": 13}, "largest_force_ev_per_angstrom": 0.013, "relaxed_positions_of_atoms_that_moved_over_0.15_angstrom": {"O1": [6.46, 1.33, 3.38], "O2": [5.13, 6.33, 10.15], "O3": [4.69, 4.99, 1.44], "O4": [4.09, 1.71, 8.59], "O5": [1.46, 1.85, 0.57], "O6": [10.06, 6.75, 3.7], "O7": [6.84, 0.76, 10.33], "O10": [2.25, 11.03, 8.21], "O11": [0.3, 10.27, 5.38], "O12": [2.52, 4.48, 10.82], "O13": [3.91, 1.61, 2.11], "O14": [1.6, 4.51, 2.77], "O15": [3.91, 10.69, 2.69], "O17": [5.45, 2.64, 5.63], "O18": [9.21, 9.44, 3.3], "O19": [8.06, 6.84, 9.26], "O20": [11.08, 9.87, 8.82], "O21": [11.35, 7.78, 6.73], "O22": [7.52, 2.83, 0.91], "O23": [10.19, 5.98, 1.04], "O24": [4.28, 7.48, 2.62], "O25": [1.49, 10.36, 11.0], "O26": [10.22, 3.18, 0.16], "O27": [8.51, 3.76, 6.6], "O28": [8.44, 0.67, 5.53], "O30": [2.25, 3.78, 7.98], "O31": [0.6, 1.57, 8.83], "O32": [0.65, 8.43, 3.18], "O34": [4.7, 5.43, 4.61], "O35": [1.53, 7.1, 0.61], "O36": [7.02, 11.12, 1.69], "O38": [7.94, 4.1, 9.68], "O40": [5.18, 4.95, 7.84], "O41": [10.35, 3.06, 3.32], "O42": [10.0, 12.02, 3.03], "O43": [10.95, 7.02, 9.36], "O44": [4.95, 9.02, 8.6], "O45": [6.06, 11.59, 8.02], "O46": [9.34, 1.03, 8.52], "O47": [8.87, 9.54, 6.4], "O48": [10.1, 12.09, 0.11], "O49": [10.06, 9.03, 0.5], "O50": [6.92, 7.77, 3.29], "O52": [0.21, 1.6, 6.06], "O53": [4.6, 8.83, 11.43], "O54": [4.97, 2.96, 11.14], "O55": [10.86, 4.43, 8.92], "O56": [1.16, 11.35, 2.19], "O57": [2.29, 8.08, 8.95], "O58": [11.3, 4.66, 6.01], "O59": [4.49, 11.72, 10.77], "O60": [2.74, 6.2, 6.53], "O61": [7.53, 5.73, 1.19], "O63": [8.11, 9.78, 9.28], "Y64": [10.99, 1.56, 1.7], "Y65": [9.5, 8.29, 8.15], "Y67": [7.92, 11.34, 3.72], "Y69": [8.18, 11.4, 7.61], "Y70": [7.39, 2.59, 4.95], "Y72": [10.37, 2.82, 7.54], "Y73": [10.59, 8.66, 4.87], "Y74": [9.0, 4.17, 1.92], "Y76": [1.27, 9.26, 7.21], "Y77": [3.64, 6.77, 0.55], "Y78": [10.55, 0.52, 4.91], "Y79": [5.99, 5.79, 2.99], "Y80": [0.51, 8.25, 10.47], "Y81": [7.35, 5.2, 7.85], "Y82": [0.84, 3.2, 10.22], "Y83": [10.99, 10.2, 2.05], "Y84": [3.05, 3.48, 1.33], "Y85": [3.96, 4.18, 6.13], "Y86": [2.71, 0.04, 0.97], "Y87": [11.61, 11.79, 9.71], "Y88": [4.13, 7.06, 8.06], "Y89": [8.41, 10.66, 11.29], "Y90": [3.98, 3.73, 9.33], "Y91": [0.76, 5.6, 7.53], "Y92": [8.7, 7.66, 1.88], "Y93": [6.36, 4.66, 11.28], "Y94": [2.26, 1.3, 7.24], "Y95": [0.44, 6.29, 2.25], "Y96": [6.47, 8.26, 10.06], "Y97": [3.39, 9.97, 9.88], "Y98": [5.93, 1.29, 1.14], "Y101": [4.35, 1.31, 4.29], "Y102": [9.64, 5.61, 10.34], "Y103": [8.64, 2.1, 10.45], "Y104": [2.28, 10.62, 4.16], "Al105": [5.26, 0.59, 9.36]}}, {"charge": "0", "unpaired_electrons": 0, "lowest_of_the_charges_tried_at_fermi_levels": "above 1.48 eV and below 4.94 eV", "formation_energy_in_r2scan_ev": 1.86, "bonds_of_the_added_Al": "O at 1.79, O at 1.79, O at 1.80, O at 1.86 Å", "other_minima": [{"uncorrected_energy_over_this_in_hse06_ev": 0.14, "unpaired_electrons": 0}, {"uncorrected_energy_over_this_in_hse06_ev": 0.47, "unpaired_electrons": 0}], "unpaired_electrons_tried_in_either_method": [0], "starts": {"HSE06": 6, "r²SCAN": 15}, "largest_force_ev_per_angstrom": 0.018, "relaxed_positions_of_atoms_that_moved_over_0.15_angstrom": {"O1": [6.49, 1.33, 3.39], "O2": [5.15, 6.28, 10.16], "O3": [4.71, 4.97, 1.46], "O4": [4.13, 1.77, 8.6], "O5": [1.52, 1.85, 0.63], "O6": [10.05, 6.74, 3.71], "O7": [6.85, 0.76, 10.35], "O10": [2.58, 10.95, 8.02], "O11": [0.3, 10.3, 5.36], "O12": [2.53, 4.48, 10.89], "O13": [3.92, 1.58, 2.15], "O15": [3.91, 10.67, 2.64], "O17": [5.5, 2.71, 5.63], "O18": [9.18, 9.43, 3.32], "O19": [8.09, 6.83, 9.26], "O20": [11.12, 9.9, 8.77], "O21": [11.37, 7.79, 6.73], "O22": [7.51, 2.81, 0.94], "O23": [10.2, 5.96, 1.06], "O24": [4.27, 7.46, 2.59], "O25": [1.54, 10.34, 10.83], "O26": [10.25, 3.13, 0.26], "O27": [8.53, 3.75, 6.63], "O28": [8.43, 0.67, 5.57], "O30": [2.27, 3.85, 8.04], "O31": [0.69, 1.51, 8.94], "O32": [0.61, 8.38, 3.17], "O34": [4.64, 5.44, 4.58], "O35": [1.54, 7.09, 0.6], "O36": [7.02, 11.1, 1.71], "O37": [0.86, 1.06, 3.71], "O38": [7.98, 4.1, 9.71], "O41": [10.26, 3.19, 3.51], "O42": [10.02, 12.03, 3.1], "O43": [10.96, 7.04, 9.37], "O44": [5.03, 8.96, 8.58], "O45": [6.05, 11.6, 8.02], "O46": [9.35, 1.04, 8.58], "O47": [8.86, 9.53, 6.42], "O48": [10.05, 12.01, 0.12], "O49": [10.07, 9.01, 0.49], "O50": [6.91, 7.78, 3.3], "O52": [0.23, 1.6, 6.24], "O53": [4.62, 8.79, 11.41], "O54": [4.98, 2.95, 11.17], "O55": [10.9, 4.43, 9.02], "O56": [1.18, 11.22, 2.04], "O57": [2.32, 8.05, 8.91], "O58": [11.28, 4.67, 6.13], "O59": [4.52, 11.7, 10.74], "O60": [2.73, 6.23, 6.51], "O61": [7.55, 5.72, 1.21], "O63": [8.12, 9.78, 9.29], "Y64": [11.14, 1.54, 1.91], "Y65": [9.53, 8.3, 8.15], "Y66": [5.47, 9.26, 1.96], "Y67": [7.93, 11.33, 3.76], "Y68": [7.19, 8.35, 5.37], "Y69": [8.16, 11.39, 7.62], "Y70": [7.44, 2.61, 4.95], "Y72": [10.37, 2.86, 7.62], "Y73": [10.58, 8.67, 4.88], "Y74": [9.01, 4.15, 1.96], "Y77": [3.64, 6.73, 0.54], "Y78": [10.58, 0.57, 4.99], "Y79": [5.99, 5.79, 3.01], "Y80": [0.56, 8.28, 10.45], "Y81": [7.38, 5.18, 7.87], "Y82": [0.86, 3.17, 10.3], "Y83": [10.97, 10.21, 2.06], "Y84": [3.06, 3.45, 1.39], "Y85": [3.98, 4.22, 6.15], "Y86": [2.69, -0.02, 0.92], "Y89": [8.39, 10.64, 11.31], "Y90": [3.99, 3.78, 9.37], "Y91": [0.79, 5.62, 7.58], "Y92": [8.7, 7.65, 1.9], "Y93": [6.38, 4.63, 11.32], "Y94": [2.31, 1.3, 7.27], "Y95": [0.44, 6.28, 2.25], "Y96": [6.49, 8.21, 10.07], "Y97": [3.46, 9.95, 9.82], "Y98": [5.92, 1.27, 1.16], "Y101": [4.4, 1.38, 4.31], "Y102": [9.66, 5.63, 10.37], "Y103": [8.67, 2.09, 10.53], "Al105": [5.27, 0.61, 9.36]}}, {"charge": "−1", "unpaired_electrons": 1, "carriers": "some trapped elsewhere in the film", "lowest_of_the_charges_tried_at_fermi_levels": "above 4.94 eV", "formation_energy_in_r2scan_ev": 5.94, "correction_included_in_hse06_ev": 0.27, "bonds_of_the_added_Al": "O at 1.79, O at 1.79, O at 1.80, O at 1.87 Å", "shortest_new_or_shortened_unbridged_contacts_between_the_films_cations": ["Y95–Y100 at 3.86 Å"], "atoms_with_most_spin": [{"atom": "Y100", "spin": 0.29, "from_the_added_atom_angstrom": 7.4, "bonds": "O at 2.17, O at 2.20, O at 2.27, O at 2.30, O at 2.42, Y at 3.86 Å"}, {"atom": "Y95", "spin": 0.23, "from_the_added_atom_angstrom": 8.6, "bonds": "O at 2.15, O at 2.25, O at 2.30, O at 2.33, O at 2.39, Y at 3.86 Å"}], "other_minima": [{"uncorrected_energy_over_this_in_hse06_ev": 0.23, "unpaired_electrons": 1}, {"uncorrected_energy_over_this_in_hse06_ev": 0.44, "unpaired_electrons": 1}, {"uncorrected_energy_over_this_in_hse06_ev": 0.73, "unpaired_electrons": 1}], "unpaired_electrons_tried_in_either_method": [1], "starts": {"HSE06": 5, "r²SCAN": 16}, "largest_force_ev_per_angstrom": 0.008, "relaxed_positions_of_atoms_that_moved_over_0.15_angstrom": {"O1": [6.47, 1.34, 3.38], "O2": [5.17, 6.28, 10.17], "O3": [4.68, 4.95, 1.46], "O4": [4.13, 1.74, 8.58], "O5": [1.53, 1.8, 0.54], "O6": [10.04, 6.77, 3.72], "O7": [6.85, 0.75, 10.34], "O10": [2.56, 10.96, 8.02], "O11": [0.28, 10.33, 5.39], "O12": [2.54, 4.47, 10.83], "O13": [3.91, 1.55, 2.12], "O14": [1.39, 4.23, 2.57], "O15": [3.87, 10.63, 2.63], "O17": [5.49, 2.7, 5.61], "O18": [9.17, 9.48, 3.3], "O19": [8.1, 6.84, 9.27], "O20": [11.11, 9.9, 8.78], "O21": [11.34, 7.81, 6.74], "O22": [7.5, 2.82, 0.95], "O23": [10.19, 5.98, 1.09], "O24": [4.28, 7.45, 2.59], "O25": [1.53, 10.35, 10.85], "O26": [10.25, 3.13, 0.27], "O27": [8.49, 3.75, 6.63], "O28": [8.41, 0.68, 5.56], "O30": [2.25, 3.78, 8.02], "O31": [0.66, 1.51, 8.93], "O32": [0.54, 8.54, 3.09], "O34": [4.62, 5.45, 4.59], "O35": [1.53, 7.07, 0.62], "O36": [7.0, 11.11, 1.71], "O37": [0.85, 1.1, 3.72], "O38": [7.99, 4.1, 9.72], "O41": [10.17, 3.21, 3.61], "O42": [9.99, 12.11, 3.08], "O43": [10.97, 7.04, 9.38], "O44": [5.03, 8.99, 8.59], "O45": [6.05, 11.6, 8.0], "O46": [9.34, 1.04, 8.57], "O47": [8.84, 9.54, 6.41], "O48": [10.03, 12.0, 0.1], "O49": [10.04, 9.02, 0.46], "O50": [6.91, 7.78, 3.3], "O51": [7.71, 4.55, 3.83], "O52": [0.22, 1.61, 6.23], "O53": [4.61, 8.79, 11.42], "O54": [4.98, 2.93, 11.13], "O55": [10.89, 4.44, 9.03], "O56": [1.15, 11.27, 2.04], "O57": [2.32, 8.07, 8.93], "O58": [11.22, 4.65, 6.18], "O59": [4.52, 11.69, 10.72], "O60": [2.75, 6.21, 6.62], "O61": [7.53, 5.72, 1.21], "O63": [8.1, 9.78, 9.28], "Y64": [11.19, 1.61, 1.93], "Y65": [9.52, 8.3, 8.15], "Y66": [5.47, 9.25, 1.98], "Y67": [7.92, 11.34, 3.75], "Y68": [7.17, 8.34, 5.38], "Y69": [8.16, 11.39, 7.61], "Y70": [7.43, 2.62, 4.93], "Y72": [10.36, 2.88, 7.62], "Y73": [10.61, 8.69, 4.84], "Y74": [9.01, 4.16, 1.97], "Y77": [3.64, 6.72, 0.54], "Y78": [10.56, 0.61, 4.97], "Y79": [5.96, 5.81, 3.01], "Y80": [0.55, 8.27, 10.48], "Y81": [7.38, 5.19, 7.88], "Y82": [0.86, 3.17, 10.27], "Y83": [10.9, 10.3, 2.0], "Y84": [3.03, 3.41, 1.33], "Y85": [3.97, 4.22, 6.14], "Y86": [2.68, -0.06, 0.89], "Y89": [8.36, 10.64, 11.29], "Y90": [3.99, 3.75, 9.34], "Y91": [0.78, 5.63, 7.56], "Y92": [8.72, 7.66, 1.9], "Y93": [6.37, 4.63, 11.32], "Y94": [2.28, 1.31, 7.25], "Y95": [0.5, 6.28, 2.34], "Y96": [6.49, 8.21, 10.08], "Y97": [3.45, 9.95, 9.81], "Y98": [5.91, 1.27, 1.15], "Y100": [3.41, 7.25, 4.67], "Y101": [4.37, 1.37, 4.29], "Y102": [9.66, 5.64, 10.39], "Y103": [8.67, 2.09, 10.54], "Al105": [5.27, 0.6, 9.34]}}]}